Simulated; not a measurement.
{"film": "amorphous In–Ga–Zn oxide (In:Ga:Zn = 2:1:3)", "defect": "one F in place of an O", "series": "F atoms in place of O in amorphous In–Ga–Zn oxide (In:Ga:Zn = 2:1:3), from site to site", "method": "Plane-wave PAW DFT in our DFT code, at the one k-point (¼, ¼, ¼) and at the film's own fixed lattice. r²SCAN found the structures, with the middle of a smooth cutoff at 330 eV in the searches and then at 540 eV. HSE06, DD-PBE0 and HISS are single points at those structures, at 510 eV. DD-PBE0 has 1/ε∞ = 0.26 of exact exchange, by the film's calculated ε∞, and HISS is a double range-separated hybrid. An even number of electrons was relaxed without spin, and then tested for a lower magnetic state in r²SCAN, but not in the hybrids. \"HSE06, relaxed\" is no single point, but has each structure converged again in HSE06. At each charge DFT relaxed starting structures about the site. Where a first round of those gave a form of the wanted sort, with an even number of electrons, a learned potential proposed more. The lowest form of that sort was taken, which needn't be the lowest in the cell. Where hops were searched, it then settled, step by step, into any lower minimum that it reaches with its charge kept, either over less than 0.2 eV or, if that minimum is no hop away, by a way no higher than its lowest hop. The film wasn't annealed about it. At +1 it's the ion F⁻ at the chosen O's site, or within 2.5 Å of it. At −1, r²SCAN searched for a form that traps two further electrons on metals, of which one lies within 4.2 Å of that site or of the ion. Where there is none, or the level (+1/−1) lies over the conduction edge, it's a shallow donor as far as this search shows, and any such trap is at most metastable. Its starts had the ion at or beside its site, so that form and level are for an ion that has had no time to diffuse away. Parting into a neutral vacancy and a distant ion is often lower, and is estimated apart, where both were calculated. That adds the vacancy's formation energy to that of the added ion that is its cell's lowest in r²SCAN, with no interaction or barrier. Charge 0 wasn't searched, since all three traps of one electron that we tested gave it to the band in a larger cell. A formation energy has the Fermi level at the same method's conduction edge, counts F from ½F₂ and O from ½O₂ at rest, and has Kumagai and Oba's correction for a charge's images. A level (q/q′) is the Fermi level at which those charges' lowest forms tie. Unless they say otherwise, levels are counted from the same method's conduction edge in the perfect cell, with its atoms at rest, so a positive one is in the band. The valence edge is that cell's highest filled level, and a level under it means that the holes would rather be in the band. Two charges' forms may lie at different places, and what is calculated from both then includes the energy of that move. The edges are from a 2×2×2 mesh through Γ. Electrons that spread over more than a quarter of the atoms are the band's, and give no value. Atoms' charges and spins, lengths and harmonic wavenumbers are r²SCAN's, the last with all but the defect's own atoms held. A free energy adds the ideal gases, those atoms' modes and an O₂'s spin states, less the chosen O's three modes for each O of the film that those atoms include or replace, and no other change in the film's vibrations or edges. To see whether the glass itself had relaxed, each of r²SCAN's forms was undone and relaxed, which can miss a gain. A form one hop away wasn't, and may include one. It's the end of a hop that was recorded, and others may end lower. In, Ga and Zn count as bonded to O, F or N within 2.65, 2.35 and 2.5 Å, and to Cl within 0.35 more. Two anions are bonded within 2.1 Å, or 2.3 with Cl. A metal's count of O leaves out an added O₂. Its bond to O is broken or made if it passes that length by 0.15 Å on both sides. Coordinates are in Å from the middle of the defect's anions, or from the O that has most of a lone hole, as are a form's distances to the chosen site and to other forms. The film's change leaves out any atom that is added or taken out, with its bonds.", "film's_making": "The film is modelled by 7 cubic, periodic and stoichiometric cells of 162 atoms, with no surface and no hydrogen of their own. A learned potential cooled each from a melt, at 10 K/ps from 1,900 to 700 K, at no pressure. 3 more of this film's cells were dropped for beginning to crystallise. r²SCAN relaxed the cells to zero pressure, though a cube keeps a shear stress of about 1 GPa, and aged them: it put a vacancy (neutral, and +2) or a proton at each O, or a hydride beside each metal atom, relaxed, undid that and relaxed again, and kept any form that was over 0.04 eV lower with no O–O or metal–metal bond. A wider search can still find lower ones. A sputtered or ALD film isn't made so, and its structure may differ.", "known_errors": "At 30 sites of ten such defects in three compositions, r²SCAN's search was repeated with up to twice the starts and other random shakes. Of their 55 forms, 51 kept their energy within 0.05 eV. The other four differed by 0.3 to 0.5 eV (20 to 35% of r²SCAN's mean gap), two each way, so a search can miss a lower form. The two that fell were among the five traps beside F or Cl, so the level (+1/−1) may well be too high, there by 0.15 eV. In cells four times as large, relaxed again in r²SCAN at the lower cutoff and with no new search, 55 formation energies moved by 0.13 eV, and 39 levels by 0.12 (root mean squares; both about 9% of that gap). Those of charged added O, of two holes and of two trapped electrons moved by up to 0.5. At the same structures, 16 r²SCAN levels differed in VASP by 0.04 eV, and 47 formation energies by 0.08 (root mean squares; 3 and 6% of that gap). From each method's conduction edge, 27 two-electron levels of added O, and of N, F or Cl in an O's place, lay on average 0.60 eV higher in r²SCAN than in the RPA with G₀W₀'s edge, and 0.42 higher in HSE06 (20 and 14% of G₀W₀'s gap). DD-PBE0's and HISS's differed from the RPA's by 2 and 4% of it (root mean squares).", "lab_check": "No energy or level of this defect in an amorphous film was compared with a measurement, so those and their trends with composition are unchecked. In crystals, the enthalpies of making ZnF₂ and GaF₃ from their metals' oxides and F₂, with O₂ given off, were compared with measured ones, at 298 K and with r²SCAN's harmonic modes. HSE06's were 2.5% off (0.05 eV for each F; a root mean square), within our bar of 0.2 eV, r²SCAN's and DD-PBE0's 3%, and HISS's 6%. In crystalline In₂O₃ and ZnO, r²SCAN's search found no form that traps further electrons. That agrees with measured films of In₂O₃ and (Mg,Zn)O, in which F is a shallow donor, though most of their F gives no carrier. HSE06's gap of amorphous InGaZnO₄ is 21% under measured ones, and DD-PBE0's and HISS's are 8 to 9% over.", "cell": {"atoms": "In24 Ga12 Zn36 O90", "side_Å": 12.69, "film's_density_g/cm³": 6.06}, "site": "cell 3, site 135 (In4), an O that was chosen at random, apart from its cell's others", "that_O_in_the_perfect_film": {"its_metals_(and_how_many_O_each_has)": "In at 2.15 Å (6 O), In at 2.18 Å (6 O), In at 2.22 Å (6 O), In at 2.28 Å (5 O)", "Bader_charge_e": -1.3, "electron's_potential_energy_over_the_mean_at_O_eV": 0.36, "atoms_within_3.5_Å_of_it_xyz": "O 0.00 0.00 0.00; In 1.85 0.66 0.88; In -0.99 -1.69 0.96; In 0.12 -0.64 -2.12; In -0.92 2.09 -0.11; O -0.86 1.41 -2.08; O -0.06 -2.56 -0.90; O 0.48 2.33 1.45; O -2.82 -1.02 0.03; O 2.53 -1.41 0.87; Zn -0.35 1.18 2.78; O 2.08 2.06 -0.83; O -1.63 -0.33 2.60; O 1.31 0.15 3.00; O 2.25 -1.20 -2.06; Zn 1.91 -2.66 -0.54; Zn -3.16 0.43 1.39"}, "cell's_gap_eV": {"r²SCAN": 1.1, "HSE06": 2.27, "DD-PBE0": 3.06, "HISS": 3.16, "HSE06, relaxed": 2.33}, "calculated_static_permittivity_in_the_correction": 14.4, "charges": [{"charge": "+1", "starting_structures": "26", "it_is": "a fluoride ion", "its_anions": [{"atom": "F", "its_metals_(and_how_many_O_each_has)": "In at 2.21 Å (5 O), In at 2.27 Å (5 O), In at 2.40 Å (5 O)", "Bader_charge_e": -0.81}], "from_the_chosen_site_Å": 0.12, "film's_change": {"furthest_move": "In by 0.33 Å"}, "atoms_within_3.5_Å_xyz": "F 0.00 0.00 0.00; In 1.86 0.83 0.86; In -1.11 -1.73 0.95; In 0.08 -0.61 -2.32; O -0.12 -2.39 -0.96; O -0.86 1.45 -2.02; O 0.35 2.38 1.27; In -1.11 2.49 -0.22; O 2.47 -1.26 0.80; Zn -0.43 1.29 2.68; O -2.85 -0.95 -0.03; O -1.65 -0.28 2.52; O 2.07 2.13 -0.89; O 1.25 0.30 2.91; Zn 1.86 -2.54 -0.60; O 2.19 -1.10 -2.13; Zn -3.18 0.49 1.32; O 0.23 -2.73 2.16", "its_own_atoms'_wavenumbers_cm⁻¹": [360, 260, 210], "formation_energy_eV": {"r²SCAN": -1.63, "HSE06": -1.42, "DD-PBE0": -1.08, "HISS": -1.09, "HSE06, relaxed": -1.38}, "of_which_the_images'_correction_in_r²SCAN_eV": 0.12, "to_add_for_a_free_energy_eV": {"against": "1 bar of F₂ and 0.2 bar of O₂", "100 °C": -0.06, "400 °C": -0.12}}, {"charge": "−1", "starting_structures": "46, of which 36 shared their charge with a band, or had no bond to hold it", "it_is": "a fluoride ion, with two electrons trapped near it", "its_anions": [{"atom": "F", "its_metals_(and_how_many_O_each_has)": "In at 2.15 Å (5 O), In at 2.22 Å (5 O), In at 2.45 Å (5 O)", "Bader_charge_e": -0.81}], "trapped_electrons": {"of_the_highest_filled_level": "Zn with 3 O has 17% (and gains 0.52 e), Zn with 3 O has 14% (and gains 0.38 e), In with 4 O has 6% (and gains 0.27 e)", "closest_of_those_metals": "Zn–Zn at 2.52 Å, against 2.97 in the perfect film"}, "from_the_chosen_site_Å": 0.25, "film's_change": {"furthest_move": "O by 2.40 Å", "move_over_0.5_Å": "1 O, 1 Zn and 1 In", "bonds_broken": "3 Zn–O", "bonds_made": "2 Zn–O"}, "atoms_within_3.5_Å_xyz": "F 0.00 0.00 0.00; In 1.78 0.95 0.76; In -1.16 -1.68 0.88; In 0.03 -0.49 -2.40; O -0.16 -2.29 -1.06; O -0.85 1.46 -2.05; O 0.14 2.46 1.11; O 2.43 -1.16 0.73; Zn -0.51 1.34 2.57; In -1.50 2.55 -0.26; O -2.87 -0.77 -0.08; O -1.68 -0.26 2.47; O 1.21 0.43 2.81; Zn 1.80 -2.43 -0.67; O 2.03 2.26 -0.95; O 2.16 -0.99 -2.19; O 0.20 -2.69 2.08; Zn -3.12 0.75 1.27", "its_own_atoms'_wavenumbers_cm⁻¹": [400, 262, 212], "trapped_electrons'_Kohn–Sham_level_from_the_conduction_edge_eV": {"r²SCAN": -0.26, "HSE06": -0.85, "DD-PBE0": -1.58, "HISS": -1.36, "HSE06, relaxed": -0.88}, "formation_energy_eV": {"r²SCAN": 1.04, "HSE06": 1.02, "DD-PBE0": 0.69, "HISS": 0.93, "HSE06, relaxed": 0.97}, "of_which_the_images'_correction_in_r²SCAN_eV": 0.06, "to_add_for_a_free_energy_eV": {"against": "1 bar of F₂ and 0.2 bar of O₂", "100 °C": -0.06}}], "between_the_charges'_forms_in_r²SCAN_Å": {"+1 and −1": 0.1}, "levels_from_the_conduction_edge_eV": {"(+1/−1)": {"r²SCAN": 1.33, "HSE06": 1.22, "DD-PBE0": 0.88, "HISS": 1.01, "HSE06, relaxed": 1.18}}, "stablest_of_these_charges_at_the_conduction_edge,_before_any_hop": {"r²SCAN": "+1", "HSE06": "+1", "DD-PBE0": "+1", "HISS": "+1", "HSE06, relaxed": "+1"}, "those_methods_agree_on_it": true, "formation_energy_of_this_site's_bare_vacancy,_before_any_settling_elsewhere,_by_charge_eV": {"+2": {"r²SCAN": 2.41, "HSE06": 2.49, "DD-PBE0": 3.19, "HISS": 3.38, "HSE06, relaxed": 2.53}}, "energy_of_filling_it_from_½F₂,_with_electrons_at_the_conduction_edge_eV": {"from charge +2 to +1": {"r²SCAN": -4.04, "HSE06": -3.91, "DD-PBE0": -4.27, "HISS": -4.47, "HSE06, relaxed": -3.91}}, "notes": ["At charge −1, in r²SCAN, the highest filled level lies over the conduction edge or within 0.3 eV of it, so in a larger cell the band may take its electrons.", "At charge −1, the film doesn't go back once the defect is undone, but in r²SCAN stays 0.09 eV over where it began.", "In r²SCAN, HSE06, DD-PBE0, HISS and relaxed HSE06 it's a shallow donor here, unless the ion can leave its site behind, and this form at −1 is at most metastable."], "note_on_the_runs": "A run of rough relaxations has up to four, with the time of all and the steps of the longest.", "run_times": ["rough r²SCAN relaxations of a search, in our DFT code, 31 runs (162 atoms): 70 to 1,755 s each on 4 vCPUs (AMD EPYC, Intel Xeon).", "relaxations with a learned potential, and not DFT (162 atoms): 7 s on one shared H100.", "r²SCAN relaxation and single point, in our DFT code, 4 runs (162 atoms): 152 to 563 s each on 8 vCPUs (AMD EPYC, Intel Xeon).", "single points in HSE06, DD-PBE0, HISS, with the search for lower states, in our DFT code, 3 runs (162 atoms): 38 to 67 s each on one H100.", "HSE06 relaxation and single point, in our DFT code, 3 runs (162 atoms): 21 to 28 s each on one H100.", "r²SCAN force constants by finite differences, in our DFT code, 3 runs (162 atoms): 454 to 710 s each on 8 vCPUs (Intel Xeon).", "the molecule F₂ in each method, with its modes, in our DFT code (2 atoms): 148 s on 8 vCPUs (AMD EPYC).", "the molecule O₂ in each method, in our DFT code (2 atoms): 46 s on one H200.", "single points in r²SCAN, HSE06, DD-PBE0, HISS, with the search for lower states, in our DFT code (162 atoms): 111 s on one H100.", "single points in HSE06, with the search for lower states, in our DFT code (162 atoms): 37 s on one H100."]}